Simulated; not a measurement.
{"formula": "CaRh2Zn2B", "space_group": "P4/mmm", "property": "relaxed structure and formation energy", "method": {"name": "r²SCAN", "program": "dft", "known_error": "On alloys and other crystals with few anions or none in our tests, it missed measured formation enthalpies by 0.05 eV per atom and volumes by 1.5% on average. Its competing phases and elements may have used any of our builds. Put on one zero, their energies agreed within 0.13 meV per atom in nine of ten, but about one magnetic run in fifty ended in another state."}, "notes": ["A learned potential took the relaxation's first steps, and DFT finished it. No distortion of lower symmetry was looked for, except any that an order of spins or orbitals brings, so the crystal may be unstable against one.", "The hull is built from a list of measured and predicted phases of these elements, in the same method. Most of those were relaxed by a learned potential and then loosely by DFT, which in a few left the potential's cell as it was.", "In our tests the cohesive energies of 22 transition metals missed by 0.4 eV per atom on average, and a compound carries its elements' errors in proportion.", "The states at the Fermi level are averaged over about 0.1 eV.", "Our list of phases has no other structure of this formula, so none was compared."], "structure": {"cell": {"a": 4.112, "c": 5.589}, "sites": [["Ca", "1a", 0, 0, 0], ["Rh", "2e", 0, 0.5, 0.5], ["Zn", "2h", 0.5, 0.5, 0.2217], ["B", "1b", 0, 0, 0.5]], "relaxed_in": "r²SCAN", "before_relaxation": {"source": "a calculated one from the Alexandria database", "space_group": "P4/mmm", "cell": {"a": 4.147, "c": 5.659}, "sites": [["Ca", "1a", 0, 0, 0], ["Rh", "2e", 0, 0.5, 0.5], ["Zn", "2h", 0.5, 0.5, 0.2215], ["B", "1b", 0, 0, 0.5]]}}, "values": {"formation_energy_eV_per_atom": -0.536, "energy_above_hull_meV_per_atom": 39, "cohesive_energy_eV_per_atom": 4.22, "band_gap_eV": 0.0, "states_at_fermi_level_per_eV_per_atom": 0.35, "unenhanced_sommerfeld_coefficient_mJ_per_K2_per_mol_of_atoms": 0.84, "density_g_per_cm3": 6.81, "volume_Å3_per_atom": 15.75, "magnetic_order": "none", "dimensions_of_bonding": 3, "is_polar": false, "nearest_neighbours_Å": {"Rh–B": 2.06, "Zn–Zn": 2.48, "Ca–B": 2.79}, "neighbours": {"Ca": "2 B at 2.79 Å (180° apart), 8 Zn at 3.16 Å and 8 Rh at 3.47 Å", "Rh": "2 B at 2.06 Å (180° apart), 4 Zn at 2.58 Å, 4 Rh at 2.91 Å and 4 Ca at 3.47 Å", "Zn": "1 Zn at 2.48 Å, 4 Rh at 2.58 Å and 4 Ca at 3.16 Å [1 more Zn at 3.11 Å]", "B": "4 Rh at 2.06 Å and 2 Ca at 2.79 Å [BRh₄Ca₂ octahedron, uneven bonds]"}, "lowest_mixture_of_other_formulas": [{"formula": "CaRh2Zn3", "space_group": "P6/mmm", "share_of_atoms": 0.583, "formation_energy_eV_per_atom": -0.538, "structure_is_by_analogy": true}, {"formula": "CaRh2B2", "space_group": "Fddd", "share_of_atoms": 0.312, "formation_energy_eV_per_atom": -0.696, "structure_is_from": "the Materials Project"}, {"formula": "RhZn3", "space_group": "I4/mmm", "share_of_atoms": 0.056, "formation_energy_eV_per_atom": -0.386, "structure_is_from": "Alexandria"}, {"formula": "CaB6", "space_group": "Pm-3m", "share_of_atoms": 0.049, "formation_energy_eV_per_atom": -0.477, "structure_is_from": "the Materials Project"}], "energy_above_that_mixture_meV_per_atom": 39}, "notes_on_the_results": {"notes": ["The formation energy is relative to fcc Ca, fcc Rh, hcp Zn and α-rhombohedral B.", "No lower state came from starting with parallel spins."]}, "run_times": {"relaxation_and_ground_state": ["The learned potential PET-MAD, first guess at the structure, which DFT may not use (6 atoms): 14 s on 4 vCPUs (AMD EPYC).", "r²SCAN single point, 5 runs (6 atoms): from 6 s (360 k-points, light settings) to 10 s (864 k-points) on 4 vCPUs, summing to 39 s.", "r²SCAN relaxation (6 atoms, 392 k-points, 6 steps): 10 s on 4 vCPUs (AMD EPYC).", "r²SCAN single point with band energies (6 atoms, 490 k-points, bands at 205 k-points): 10 s on 4 vCPUs (AMD EPYC).", "Together these used 4.9 vCPU-minutes."]}}